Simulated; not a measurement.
{"formula": "Mn2RhO6", "space_group": "P-31m", "property": "relaxed structure and formation energy", "method": {"name": "r²SCAN+U+rVV10 (U = 1.7 eV on Mn)", "program": "dft", "known_error": "On oxides and halides with a U in our tests, it missed measured formation enthalpies by 0.03 eV per atom and volumes by 2% on average. Its competing phases and elements may have used any of our builds. Put on one zero, their energies agreed within 0.13 meV per atom in nine of ten, but about one magnetic run in fifty ended in another state."}, "notes": ["The hull is built from a list of measured and predicted phases of these elements, in the same method. Most of those were relaxed by a learned potential and then loosely by DFT, which in a few left the potential's cell as it was.", "The energies of the metals with a U, and of O₂, F₂ and Cl₂, each have a shift that is fitted to measured formation enthalpies.", "The formation energy is relative to Mn's fitted energy, fcc Rh and O₂'s fitted energy.", "Our list of phases has no other structure of this formula, so none was compared.", "The calculation leaves out spin–orbit coupling, which is strong on Rh, and can change or remove the moments, and with them the order and any gap.", "r²SCAN+U+rVV10 can choose the wrong magnetic order, or give one to a crystal that really has none."], "caution": "Some of these results are doubtful; see the notes after them.", "values": {"formation_energy_eV_per_atom": -1.418, "energy_above_hull_meV_per_atom": 161, "band_gap_eV": 0.09, "gap_is_direct": false, "least_direct_gap_eV": 0.16, "density_g_per_cm3": 5.31, "volume_Å3_per_atom": 10.73, "magnetic_order": "ferrimagnetic", "kind_of_order_is_decided_in_this_method": true, "net_moment_μB_per_formula_unit": 5.0, "dimensions_of_bonding": 2, "is_polar": false, "nearest_neighbours_Å": {"Mn–O": 1.91, "Rh–O": 1.99}, "neighbours": {"Mn": "6 O at 1.91 Å [MnO₆ octahedron, angles 81 to 97°]", "Rh": "6 O at 1.99 Å [RhO₆ octahedron, angles 81 to 99°]", "O": "2 Mn at 1.91 Å and 1 Rh at 1.99 Å"}, "shortest_distances_of_other_pairs_Å": {"Mn–Mn": 2.92, "Mn–Rh": 2.92}, "lowest_mixture_of_other_formulas": [{"formula": "MnO2", "space_group": "P4_2/mnm", "share_of_atoms": 0.667, "formation_energy_eV_per_atom": -1.849, "structure_is_from": "the Materials Project"}, {"formula": "RhO2", "space_group": "P4_2/mnm", "share_of_atoms": 0.333, "formation_energy_eV_per_atom": -1.037, "structure_is_from": "the Materials Project"}], "energy_above_that_mixture_meV_per_atom": 161}, "structure": {"cell": {"a": 5.052, "c": 4.369}, "sites": [["Mn", "2c", "1/3", "2/3", 0], ["Rh", "1a", 0, 0, 0], ["O", "6k", 0.3449, 0, 0.2191]], "relaxed_in": "r²SCAN+U+rVV10 (U = 1.7 eV on Mn)", "before_relaxation": {"source": "a calculated one from the Alexandria database", "space_group": "P-31m", "cell": {"a": 5.181, "c": 4.516}, "sites": [["Mn", "2c", "1/3", "2/3", 0], ["Rh", "1a", 0, 0, 0], ["O", "6k", 0.3423, 0, 0.2128]]}}, "notes_on_the_results": {"notes": ["DFT reaches this structure both by itself and after a learned potential has taken the relaxation's first steps. No distortion of lower symmetry was looked for, except any that an order of spins or orbitals brings, so the crystal may be unstable against one.", "Through its 6 O, Mn shares edges with 3 Mn and 3 Rh. Through its 6 O, Rh shares edges with 6 Mn.", "The strongest bonds, judged by their lengths, form layers, and the shortest contact between those is O–O at 2.91 Å.", "Occupations of the d shells' natural orbitals, out of 1 for each spin, with U = 1.7 eV on Mn: Mn, majority 0.99 × 2, 0.98, 0.52 × 2 and minority 0.32 × 2, 0.11 × 3.", "The electrons with a U may settle in several states, and this is the lowest that a search found in this cell.", "The band gap is indirect, from M to a point near k = (0.33, 0.33, 0.44). Both edges of the gap belong to the majority spin. The least direct gap within one spin lies at M. Here k is in the reciprocal axes of the conventional cell.", "The crystal has moments on Rh, which has no U, and in our tests on such compounds so narrow a gap in r²SCAN+U+rVV10 was typically a seventh of HSE06's."]}, "run_times": {"relaxation_and_ground_state": ["The learned potential PET-OMat, first guess at the structure, which DFT may not use (9 atoms): 12 s on 4 vCPUs (AMD EPYC).", "r²SCAN+U+rVV10 single point, 23 runs (9 atoms): from 7 s (252 k-points, light settings) to 28 s (96 k-points, spin-polarised) on 4 vCPUs (AMD EPYC), summing to 5.2 min.", "r²SCAN+U+rVV10 single point, 7 runs (18 atoms, spin-polarised, light settings): from 7 s to 10 s (both of those: 144 k-points) on 16 vCPUs (AMD EPYC), summing to 61 s.", "r²SCAN+U+rVV10 search for the lowest filling of the orbitals, 3 runs (9 atoms, spin-polarised, light settings): from 10 s to 19 s (both of those: 36 k-points) on 4 vCPUs (AMD EPYC), summing to 48 s.", "r²SCAN+U+rVV10 relaxation, 7 runs (spin-polarised): from 13 s (9 atoms, 576 k-points, 4 steps) to 37 s (18 atoms, 550 k-points, 2 steps) on 16 vCPUs (AMD EPYC), summing to 2.4 min.", "r²SCAN+U+rVV10 single point with band energies, 3 runs (9 atoms, 1,100 k-points, spin-polarised): from 10 s (bands at 6 k-points) to 14 s (bands at 140 k-points) on 16 vCPUs (AMD EPYC), summing to 35 s.", "Together these used 88 vCPU-minutes."]}}